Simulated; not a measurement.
{"step": "Ti(CH3CH(CH2)CH3)Cl3* → Ti(CH3C(CH2)CH3)Cl3* + H*", "abbreviations": {"CH3CH(CH2)CH3": "isobutyl, C4H9"}, "face": "γ-TiAl(110)", "about": "Part of a network of reactions for the thermal atomic layer deposition of TiAl on itself. The slab was cut from the crystal at rev-vdW-DF2's lattice (a = 2.808, c = 4.064 Å), and is 8.4 Å thick, with its lowest 57% of atoms held and Al outermost. Its indices are those of the usual four-atom cell, whose a is √2 times that one. In rev-vdW-DF2 it had the lowest surface energy, by only 1 to 3%, of 8 endings of 5 low-index faces that aren't polar, each in its smallest cell, at chemical potentials midway between those of the film's equilibria with its two neighbouring solids. In rev-vdW-DF2's tests of this slab with Cl, CO and an adatom, a finer k-mesh than the energies' moved an energy of adsorption by up to 0.02 eV (1.3%), a wider cell (where the site was the same) by 0.02 eV (1.4%), and more held layers by 0.09 eV (6.0%), where the percentages are of those energies' mean size. The film is taken to be this form of the crystal, though it may grow in another, or be amorphous. The clean slab has no moment in rev-vdW-DF2, but r²SCAN+rVV10 has a magnetic state that is 5 meV an atom lower, which isn't used.", "method": "Plane-wave PAW DFT in our DFT code. rev-vdW-DF2 made the structures and vibrations, from starts that learned potentials proposed, and r²SCAN+rVV10, optB88-vdW and RPBE are single points on those structures. optB88-vdW is close kin to rev-vdW-DF2, so their agreement shows little, and RPBE has no dispersion, so it binds large fragments too weakly. A star marks what is adsorbed. Each fragment is alone in its cell on a clean face, where a film that grows is crowded and rough. Energies are electronic, with no zero-point energy unless they say so. The slab is Al48Ti36, with its lowest 48 atoms held, in a cell of 1.37 nm² by 27.5 Å, with a dipole correction. Its k-mesh is 2×2 shifted for structures and 3×3 for energies, which are extrapolated from a Gaussian smearing of 0.2 eV. Each energy had a search for lower electronic states. rev-vdW-DF2's also tested for a magnet, and the other methods have spin only where it found one. Wavenumbers are with the slab held still, so by the reduced mass the stretch of a bond to one of its atoms is too low, by up to about half where that atom is much the lighter. Reactants and products are each at their lowest found, and apart, from runs that aren't among those timed here. Atoms count as bonded within 1.22 times the sum of their covalent radii plus 0.1 Å, and hollows of different stacking aren't told apart.", "search": "The learned potential PET-MAD began 18 scans and 40 guesses with the bonds half made, and refined the lowest, which it also tried at 24 other places. Another learned potential climbed from 32 copies of the lowest tops. DFT tried 3 of the lowest paths, and a lower one may exist. Moves between sites and conformers are taken to be faster than the step. One calculator jumped between all these structures, which is the likely cause of any warning on its trajectory's energy.", "known_errors": ["Against 15 barriers of small molecules on Ru, Rh, Ir and NiAl, derived from measurements (three are those of functionals that match molecular beams, one of them RPBE), the mean absolute error was 0.41 eV (46% of the mean size) in rev-vdW-DF2, 0.50 (55%) in r²SCAN+rVV10, 0.35 (39%) in optB88-vdW and 0.16 (18%) in RPBE. On average rev-vdW-DF2 put the 7 from the gas 0.56 eV (77%) too low, the 5 splittings on the surface 0.29 eV (31%) too low and the 3 recombinations 0.28 eV (22%) too high. In rev-vdW-DF2, 29 differences between them of over 0.2 eV (0.87 on average) were 58% off, and 86% had the right sign. So rev-vdW-DF2 missed our pass mark (0.2 eV and 25%, with differences under 50% off and 85% right in sign). RPBE met it. Trends between faces are barely tested. No measured case had a halogen, a precursor or a large ligand, or was on Mo or a silicide.", "In all 26 whole reactions that were checked against tabulated enthalpies (of metal halides, carbonyls and RuO₄), all four methods put the way from the gaseous precursor to the film too far uphill, by a mean 1.6 to 1.9 eV a molecule (47% to 57% of the mean size). Their spread doesn't show this error, and how it's shared among the steps is unknown.", "A random 162 steps were searched again on PET-MAD alone, about three times as hard and from another seed. In rev-vdW-DF2 its top was over 0.1 eV lower (about 14% of a typical barrier) in 24, and that much higher in 11. Only 10 of the lower ones were converged saddles that lead to the products, and those were at most 0.5 eV lower.", "As a test of the program alone, VASP made r²SCAN+rVV10 single points on the same structures for 1099 steps of smaller fragments without spin. Its barriers differed from our DFT code's by a mean 0.004 eV (0.6% of their mean size), and by at most 0.03."], "outcome": "The top is a saddle that was converged on DFT's forces, with a negative curvature along its mode. DFT relaxations from its two sides gave the structures before and after it. Those could stop at 0.05 eV/Å, so either may be a shelf and no true minimum.", "top_above_the_reactants_eV": {"rev-vdW-DF2": 0.72, "r²SCAN+rVV10": 0.74, "optB88-vdW": 0.73, "RPBE": 0.76, "range": "0.04 eV, 5% of their mean size (0.02 eV without RPBE)"}, "reaction_energy_eV": {"rev-vdW-DF2": 0.16, "r²SCAN+rVV10": 0.2, "optB88-vdW": 0.18, "RPBE": 0.46, "range": "0.30 eV, 120% of their mean size (0.04 eV without RPBE)", "signs": "agree"}, "rates": {"about": "By transition-state theory, at kT/h over the highest in free energy of the top and the two sides, with no tunnelling, diffusion or count of equivalent paths. Where two fragments meet, a constant is per site, and is to be multiplied by both coverages. The adsorbate's atoms vibrate harmonically on a rigid slab, with imaginary modes and those under 50 cm⁻¹ raised to that, which understates the entropy of what is loosely bound.", "°C": [200, 300, 400], "forward": {"rev-vdW-DF2_zero_point_change_to_the_top_eV": -0.13, "rev-vdW-DF2_prefactor_over_the_top_at_300_°C_per_s": "6.6e+12", "log10_rate_constant_per_s": {"rev-vdW-DF2": [6.4, 7.6, 8.4], "r²SCAN+rVV10": [6.3, 7.5, 8.3], "optB88-vdW": [6.4, 7.6, 8.4], "RPBE": [6.0, 7.3, 8.2], "range": [0.4, 0.3, 0.2], "range_without_RPBE": [0.1, 0.1, 0.1]}}, "backward": {"rev-vdW-DF2_zero_point_change_to_the_top_eV": 0.04, "rev-vdW-DF2_prefactor_over_the_top_at_300_°C_per_s": "3.2e+13", "log10_rate_constant_per_s": {"rev-vdW-DF2": [7.1, 8.3, 9.1], "r²SCAN+rVV10": [7.3, 8.5, 9.2], "optB88-vdW": [7.2, 8.4, 9.2], "RPBE": [9.9, 10.6, 11.0], "range": [2.8, 2.3, 1.9], "range_without_RPBE": [0.2, 0.2, 0.1]}}}, "in_rev-vdW-DF2": {"apart": {"Ti(CH3CH(CH2)CH3)Cl3*": "Ti to 4 Al and 1 Ti; C to 1 Al; Cl to 1 Al (×3)", "Ti(CH3C(CH2)CH3)Cl3*": "Ti to 4 Al and 1 Ti; C to 1 Al (×2); Cl to 1 Al (×3)", "H*": "H to 1 Al and 2 Ti"}, "along_the_path": {"before": {"eV_against_the_top_on_the_structures_mesh": -0.04, "parting_C5–H6_Å": 1.25, "bonded": "Ti to 4 Al and 1 Ti; Cl to 1 Al (×3)"}, "top": {"eV_against_the_top_on_the_structures_mesh": 0.0, "parting_C5–H6_Å": 1.49, "bonded": "Ti to 4 Al and 1 Ti; H to 1 Al; Cl to 1 Al (×3)"}, "after": {"eV_against_the_top_on_the_structures_mesh": -0.36, "parting_C5–H6_Å": 2.68, "bonded": "Ti to 4 Al and 1 Ti; H to 1 Al; Cl to 1 Al (×3)"}}, "at_the_top": {"bonds_to_the_slab_Å": {"Ti1–Al(s)": [2.87, 3.02, 3.02, 3.06], "Ti1–Ti(s)": [2.94], "H6–Al(s)": [1.96], "Cl15–Al(s)": [2.33], "Cl16–Al(s)": [2.29], "Cl17–Al(s)": [2.29]}, "own_bonds_Å": {"Ti1–C2": 2.33, "Ti1–C5": 2.61, "C2–C5": 1.42, "Ti1–H6": 1.88, "C5–C7": 1.52, "C5–C11": 1.52, "Ti1–Cl15": 2.51, "Ti1–Cl16": 2.52, "Ti1–Cl17": 2.5}, "bader_charge_e": -1.49, "bader_charges_e": {"Ti1": 1.38, "C2": -0.22, "C5": -0.04, "C7": 0.03, "C11": 0.02, "Cl15": -0.78, "Cl16": -0.79, "Cl17": -0.79}, "work_function_eV": {"clean": 4.29, "with_it": 4.26}, "d_band_centre_of_the_bonded_atoms_when_clean_eV": 1.13, "largest_move_of_a_slab_atom_Å": 0.21, "wavenumbers_cm-1": "490i 44 58 67 90 104 134 136 144 153 170 189 203 211 221 224 245 267 278 282 391 407 420 574 716 801 823 882 920 948 1010 1019 1105 1235 1321 1347 1362 1419 1424 1428 1430 1447 1481 2922 2933 2977 2987 3046 3052 3053 3136", "structure_Å": "Ti1 0.00 0.00 1.74; C2 0.45 -0.50 3.97; H3 -0.47 -0.94 4.37; H4 0.76 0.44 4.43; C5 1.44 -1.37 3.44; H6 1.44 -1.19 1.96; C7 2.91 -1.02 3.64; H8 3.55 -1.53 2.89; H9 3.21 -1.38 4.63; H10 3.10 0.05 3.59; C11 1.20 -2.87 3.47; H12 1.40 -3.22 4.49; H13 0.17 -3.14 3.21; H14 1.89 -3.40 2.79; Cl15 -1.73 1.65 2.51; Cl16 -1.81 -1.65 2.30; Cl17 1.62 1.80 2.34; Ti(s) -0.13 0.15 -1.19; Al(s) 1.96 -1.25 0.07; Al(s) -2.19 -1.25 0.08; Al(s) 1.99 1.56 0.09; Al(s) -2.13 1.57 0.21"}}, "notes": ["Past the top further bonds part, to give TiHCl3* + CH3C(CH2)CH3*, so the path doesn't end at the equation's products, and any backward rate follows only from detailed balance."], "run_times": ["a search for a fragment's poses with the learned potential PET-MAD (101 atoms): 864 s on 16 vCPUs (AMD EPYC).", "a search for a step's saddles with the learned potential PET-MAD (101 atoms): 1,366 s on 16 vCPUs (Intel Xeon).", "rev-vdW-DF2 search for a saddle and its ends in our DFT code, with the learned potential PET-MAD choosing the steps (101 atoms): 877 s on 16 vCPUs (AMD EPYC).", "rev-vdW-DF2 relaxation of a slab in our DFT code (84 atoms): 24 s on 16 vCPUs (AMD EPYC).", "rev-vdW-DF2 single point on a slab in our DFT code, with a search for lower electronic states, 3 runs (84 to 101 atoms): 22 to 315 s each on 16 vCPUs (AMD EPYC).", "r²SCAN+rVV10 single point on a slab in our DFT code, with a search for lower electronic states, 2 runs (84 to 101 atoms): 122 to 226 s each on 16 vCPUs (AMD EPYC, Intel Xeon).", "optB88-vdW single point on a slab in our DFT code, with a search for lower electronic states, 2 runs (84 to 101 atoms): 37 to 101 s each on 16 vCPUs (AMD EPYC, Intel Xeon).", "RPBE single point on a slab in our DFT code, with a search for lower electronic states, 2 runs (84 to 101 atoms): 27 to 44 s each on 16 vCPUs (AMD EPYC).", "searches for saddles and their ends with a learned potential, and not DFT (101 atoms): 12 s on one shared H100.", "rev-vdW-DF2 force constants of an adsorbate by finite differences in our DFT code, 3 runs (101 atoms): 613 to 1,824 s each on 16 vCPUs (AMD EPYC, Intel Xeon)."]}